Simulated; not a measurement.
{"formula": "Y5Au4In", "space_group": "P4/mmm", "property": "plasma frequency and Fermi velocity", "method": {"name": "r²SCAN", "program": "The DFT code and BoltzTraP2 26.3.1", "known_error": "In our tests on 28 metals, its plasma frequencies missed the measured ones by 13% in the median and were mostly too high, most of all in the magnets Fe and FeSn, at 1.7 and 2.6 times the measured."}, "notes": ["BoltzTraP2 interpolated the bands from 108 irreducible k-points. The sums over the Fermi surface are at 300 K, without spin–orbit coupling. The plasma frequency is Drude's, unscreened. All electrons are taken to have one mean free path λ, which isn't calculated. Correlations that make electrons heavier are left out."], "values": {"plasma_frequency_eV": 4.49, "rms_fermi_velocity_1e5_m_per_s": 5.72, "resistivity_times_mean_free_path_1e-16_ohm_m2": 14.7, "lowest_plasma_frequency_eV": 4.0, "highest_plasma_frequency_eV": 4.72, "resistivity_times_mean_free_path_along_best_axis_1e-16_ohm_m2": 13.2, "resistivity_times_mean_free_path_along_worst_axis_1e-16_ohm_m2": 18.8}, "structure": {"cell": {"a": 3.598, "c": 18.375}, "sites": [["Y", "1a", 0, 0, 0], ["Y", "2g", 0, 0, 0.1942], ["Y", "2g", 0, 0, 0.3878], ["Au", "2h", 0.5, 0.5, 0.0969], ["Au", "2h", 0.5, 0.5, 0.294], ["In", "1d", 0.5, 0.5, 0.5]], "relaxed_in": "r²SCAN", "starting_structure": "a calculated one from the Alexandria database"}, "ground_state": {"method": "r²SCAN", "program": "dft", "energy_above_hull_meV_per_atom": 37, "magnetic_order": "none"}, "notes_on_the_results": {"notes": ["The plasma frequency is 4.72 eV in the ab plane and 4.00 along c, with a root mean square of 4.49. On their own k-mesh, these sums have 0.56 states per eV and atom at the Fermi level.", "The resistivity times λ is 13.2 × 10⁻¹⁶ Ω m² in the ab plane and 18.8 along c, with a harmonic mean of 14.7."]}, "run_times": {"this_property": ["r²SCAN single point with band energies (10 atoms, 256 k-points, bands at 45 k-points): 21 s on 4 vCPUs (AMD EPYC).", "r²SCAN single point with band energies, 2 runs (10 atoms, 256 k-points): 12 s (bands at 108 k-points) and 24 s (bands at 320 k-points) on 16 vCPUs (AMD EPYC).", "BoltzTraP2, band interpolation and Boltzmann transport, 2 runs (10 atoms): 9 s (9 bands, 45 irreducible k-points) and 11 s (10 bands, 108 irreducible k-points) on 4 vCPUs (AMD EPYC).", "Together these used 12 vCPU-minutes."]}}